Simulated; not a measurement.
{"formula": "CeHf3O8", "space_group": "P-1", "property": "Bader charges", "method": {"name": "r²SCAN, with Bader's analysis of the density", "program": "our DFT code", "known_error": "In our tests on over 100 crystals, our DFT code's and VASP's mean charges of an element differed by 0.01 e in the median, and by about 0.3 e at most, in perchlorates, where our DFT code's match a calculation with all the electrons."}, "notes": ["Sites are numbered by element in the order of the structure's list, and are given only where an element's atoms differ by 0.05 e or more.", "A Bader charge is not an oxidation state: in a salt it's usually smaller, and in an alloy it also counts how the atoms share the space.", "Our own script averages the atoms' charges, and gives any maximum of the density on a bond between two like atoms of a non-metal or metalloid to those atoms.", "The values leave out spin–orbit coupling.", "The remaining notes are on the crystal's structure and ground state.", "The gap in r²SCAN is typically 20 to 30% too narrow, by our tests."], "structure": {"cell": {"a": 5.239, "b": 5.429, "c": 10.404, "alpha": 89.47, "beta": 88.98, "gamma": 82.34}, "sites": [["Ce", "2i", 0.2369, 0.2131, 0.2633], ["Hf", "2i", 0.2225, 0.7101, 0.4822], ["Hf", "2i", 0.2289, 0.2222, 0.7698], ["Hf", "2i", 0.2333, 0.7095, 0.9865], ["O", "2i", 0.0119, 0.4838, 0.1216], ["O", "2i", 0.0455, 0.9601, 0.1212], ["O", "2i", 0.0505, 0.465, 0.6238], ["O", "2i", 0.065, 0.9808, 0.6203], ["O", "2i", 0.4281, 0.9067, 0.8629], ["O", "2i", 0.4434, 0.8539, 0.3464], ["O", "2i", 0.4483, 0.3687, 0.4094], ["O", "2i", 0.4683, 0.3985, 0.8906]], "relaxed_in": "r²SCAN", "starting_structure": "an ordered model of a disordered alloy, made by putting other elements into a structure from the Materials Project or the Crystallography Open Database and relaxing it with the learned potential PET-OMat"}, "values": {"mean_charges_e": {"Ce": 2.41, "Hf": 2.73, "O": -1.33}, "charges_of_unlike_sites_e": {"O1": -1.35, "O2": -1.34, "O3": -1.36, "O4": -1.35, "O5": -1.3, "O6": -1.28, "O7": -1.26, "O8": -1.36}, "mean_basin_volumes_Å3": {"Ce": 14.8, "Hf": 10.0, "O": 12.7}}, "ground_state": {"method": "r²SCAN", "program": "our DFT code", "energy_above_hull_meV_per_atom": 62, "magnetic_order": "none"}, "run_times": {"this_property": ["Our DFT code, r²SCAN single point with Bader charges (24 atoms, 147 k-points): 30 s on 16 vCPUs (AMD EPYC)."]}}